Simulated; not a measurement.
{"material": "amorphous Ta₇₁Zr₁₈Al₆Si₅ oxide", "nominal_atomic_percent": {"Al": 1.8, "O": 69.92, "Si": 1.5, "Ta": 21.35, "Zr": 5.41}, "how_its_cells_were_made": "The learned potential PET-MAD-S 1.6 cooled 6 melts of about 102 atoms (starting temperature 4200 to 4400 K) at 92 to 96 K/ps, with its pressure corrected to DFT's, to 45% of their starting temperature, and then to 300 K in a few ps. VASP, in r²SCAN+rVV10 without spin, then relaxed each glass's atoms and volume at 0 K. Springs kept the hot anions from pairing. So fast a quench leaves more disorder than a real glass has, and the composition may really crystallise or unmix.", "cell": "Number 1 of 6. One cell's values scatter about the glass's.", "atoms_in_the_cell": {"Al": 2, "O": 72, "Si": 1, "Ta": 22, "Zr": 6}, "structure": {"method": "A learned potential's quench, last relaxed in r²SCAN+rVV10 by our DFT code.", "cubic_cell_side_angstrom": 11.282, "positions_angstrom": {"Al": [[0.47, 6.99, 1.04], [6.76, 7.06, 4.29]], "O": [[9.96, 2.95, 4.57], [8.88, 7.69, 7.91], [2.59, 9.58, 9.28], [6.19, 1.14, 6.02], [8.28, 6.69, 0.71], [3.19, 7.72, 6.75], [9.73, 10.0, 2.23], [3.42, 10.45, 6.16], [1.0, 3.86, 3.38], [4.76, 8.7, 10.67], [0.93, 4.82, 9.05], [11.25, 3.09, 6.8], [4.66, 0.02, 9.5], [1.08, 0.67, 8.54], [8.44, 4.05, 11.0], [3.13, 8.08, 4.16], [9.27, 9.21, 11.04], [9.64, 5.29, 3.19], [3.91, 5.35, 4.19], [2.51, 7.03, 9.39], [1.74, 6.08, 1.96], [0.49, 7.15, 4.04], [4.54, 5.98, 8.1], [5.59, 8.13, 3.38], [0.93, 9.78, 7.07], [0.44, 1.06, 5.37], [3.49, 1.64, 7.6], [9.91, 5.03, 8.3], [2.72, 1.93, 10.28], [2.98, 1.77, 5.15], [5.39, 9.14, 7.55], [5.23, 2.79, 4.18], [10.43, 7.53, 2.1], [4.9, 4.14, 6.34], [2.27, 4.61, 11.09], [10.55, 0.35, 0.02], [10.35, 5.83, 5.81], [6.6, 5.59, 9.9], [1.41, 8.33, 0.44], [5.88, 2.07, 10.8], [10.93, 6.25, 11.02], [6.48, 3.83, 1.44], [1.96, 5.79, 5.58], [11.25, 3.98, 1.1], [8.46, 1.58, 9.95], [0.35, 7.37, 7.73], [8.41, 10.07, 6.64], [7.43, 4.89, 7.16], [5.41, 7.0, 5.65], [6.55, 5.49, 3.55], [8.01, 0.48, 0.88], [6.98, 9.15, 1.2], [5.7, 2.5, 8.05], [7.29, 10.26, 9.61], [10.03, 10.53, 8.71], [8.19, 7.84, 3.24], [3.81, 9.39, 1.57], [8.16, 6.74, 5.34], [6.31, 10.06, 5.0], [11.28, 2.65, 10.21], [11.1, 1.4, 2.76], [2.07, 11.0, 3.45], [2.62, 4.64, 7.45], [2.26, 2.13, 1.91], [4.32, 3.94, 9.66], [10.1, 8.64, 5.22], [5.5, 6.5, 1.05], [9.15, 1.26, 6.3], [1.92, 11.06, 0.2], [8.98, 2.55, 1.84], [8.45, 0.42, 3.79], [3.8, 4.29, 1.91]], "Si": [[10.45, 2.07, 5.83]], "Ta": [[9.48, 0.54, 2.22], [7.0, 5.43, 0.38], [3.88, 5.85, 6.22], [5.56, 9.71, 9.26], [1.66, 1.37, 3.61], [5.37, 8.33, 1.55], [10.35, 3.65, 2.85], [8.86, 6.05, 7.06], [0.95, 1.1, 10.3], [2.79, 5.19, 9.33], [1.95, 3.99, 1.56], [9.84, 7.12, 4.16], [4.43, 1.95, 9.48], [9.07, 10.94, 10.19], [2.73, 9.46, 11.23], [7.69, 0.03, 5.52], [7.65, 2.28, 0.19], [8.84, 8.45, 1.42], [5.27, 4.26, 3.08], [2.2, 6.58, 3.82], [1.93, 8.34, 7.97], [4.7, 2.25, 6.11]], "Zr": [[10.14, 9.12, 7.17], [0.53, 4.96, 7.07], [10.51, 4.54, 10.29], [5.89, 4.53, 8.31], [4.66, 9.03, 5.5], [1.99, 0.38, 6.72]]}}, "density": {"method": "The volume that VASP's r²SCAN+rVV10 gave after the learned potential's quench.", "known_error": "It was 4% from the measured density (root mean square) in 45 oxide glasses and dense films.", "g_per_cm3": 6.66}, "thermal_conductivity": {"method": "Calculated by the harmonic theory of Allen and Feldman, in r²SCAN+rVV10 without spin, by our plane-wave PAW DFT code. That relaxed the cell's atoms again at its volume, to 0.003 eV/Å, and found its force constants by perturbation theory, at 500 eV and Γ. They were interpolated to 4×4×4 wavevectors, with the long-ranged forces of the Born charges. A mode's diffusivity sums its couplings to the others by the heat flux, and we gave that sum's delta function a Gaussian's standard deviation of 1.1 meV, which is four spacings of the lower half of the modes. The modes have Bose–Einstein statistics, and the structure is frozen at every temperature. Anharmonicity, the long free paths of sound waves, any electrons' heat and a film's interfaces are left out.", "known_error": "It usually reads low, and it failed its check on films. For about 55 bulk oxide glasses at room temperature, it gave a median 0.8 of the measured value, and 0.65 to 1.1 for eight in ten. About a quarter of those were measured as diffusivities, which we multiplied by our own heat capacities. For 19 oxide and nitride films the median was 0.8 too, but that range was 0.5 to 1.6, and it predicted the changes between one laboratory's films no better than assuming none. In–Zn and In–Ga–Zn oxides read 0.45 to 0.75, and no oxide of Hf or Zr could be checked. Other temperatures are nearly unchecked, and the cold values can be much lower still, as Si₃N₄'s was at 100 K.", "cautions": ["Some of these results are doubtful; see the notes after them."], "at_300_k_w_per_m_k": 0.708, "along_x_y_and_z_at_300_k_w_per_m_k": [0.738, 0.689, 0.697], "by_temperature_w_per_m_k": {"100 K": 0.371, "150 K": 0.498, "200 K": 0.589, "250 K": 0.656, "300 K": 0.708, "400 K": 0.777, "500 K": 0.818, "600 K": 0.845}, "notes_on_the_results": {"cautions": ["In this cell, some interpolated modes away from Γ are imaginary, and are left out."]}}, "dielectric_response": {"method": "Perturbation theory in r²SCAN+rVV10 by our DFT code, on a shifted 2×2×2 mesh, with the ions' part from the harmonic modes at Γ. One soft mode can dominate that part in a cell.", "known_error": "These weren't themselves checked against measurements. In 356 oxide cells both constants were a median 2% above those of a method in VASP, whose static constant erred by about 25% against measured oxides. That one was 1.6 to 1.8 times too high for five of nine films with much La or Zr, and only 0.4 to 0.6 of the four highest measured constants, those of Nb₂O₅, SrTa₂O₆, LaLuO₃ and a bismuth borate.", "electronic_dielectric_constant": 4.07, "static_dielectric_constant": 17.8, "mean_born_charges_e": {"Al": 3.46, "O": -2.4, "Si": 3.94, "Ta": 5.87, "Zr": 5.43}}, "run_times": ["r²SCAN+rVV10 relaxation, perturbation theory with a field and Allen–Feldman sums in our DFT code (103 atoms): 655 s on 16 vCPUs (AMD EPYC)."]}